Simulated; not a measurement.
{"formula": "K3ZnNi2F9", "space_group": "P4/mmm", "property": "refractive index and optical absorption", "method": {"name": "r²SCAN+U by independent particles, moved to HSE06's gap, without excitons, local fields, phonons or spin–orbit coupling", "program": "dft", "known_error": "We have no test on magnets, and in our tests on 54 other crystals with direct gaps over 1.2 eV, it missed the refractive index measured below the gap by 3% on average."}, "notes": ["In a magnet one shift for all transitions is crude, and those within an ion's own shell, which colour many such crystals, are missing.", "The onsets share the error of HSE06's gap. In our tests on 44 magnetic insulators of 3d metals, HSE06 missed the measured gap, mostly an edge of absorption, by 0.7 eV on average, and was usually too wide.", "The remaining notes are on the crystal's structure and ground state.", "In our tests on five chlorides and bromides, the gap in r²SCAN with a U was up to 1.5 eV too narrow. We have tested no fluoride, whose gap may be several eV too narrow.", "r²SCAN+U can choose the wrong magnetic order, or give one to a crystal that really has none."], "values": {"refractive_index_at_long_wavelengths": 1.5, "electronic_permittivity": 2.24, "refractive_index_at_589_nm": 1.51, "birefringence_at_long_wavelengths": 0.001, "birefringence_at_589_nm": 0.001, "abbe_number": 80, "onset_of_direct_absorption_at_1_per_μm_eV": 6.72, "onset_above_band_gap_eV": 0.41, "onset_of_direct_absorption_at_10_per_μm_eV": 6.96, "direct_absorption_at_589_nm_per_μm": 0, "efficiency_of_an_ideal_solar_cell_0.5_μm_thick_by_direct_absorption_percent": 0.0}, "structure": {"cell": {"a": 4.024, "c": 12.082}, "sites": [["K", "1a", 0, 0, 0], ["K", "2g", 0, 0, 0.3315], ["Zn", "1d", 0.5, 0.5, 0.5], ["Ni", "2h", 0.5, 0.5, 0.1661], ["F", "1c", 0.5, 0.5, 0], ["F", "2e", 0, 0.5, 0.5], ["F", "2h", 0.5, 0.5, 0.3317], ["F", "4i", 0, 0.5, 0.1661]], "relaxed_in": "r²SCAN+U (U = 2.4 eV on Ni)", "starting_structure": "a calculated one, made by putting other elements into a structure from the Materials Project or the Crystallography Open Database and relaxing it with the learned potential PET-OMat"}, "ground_state": {"method": "r²SCAN+U", "program": "dft", "energy_above_hull_meV_per_atom": 1, "magnetic_order": "antiferromagnetic"}, "notes_on_the_results": {"notes": ["Every transition is moved up by 1.48 eV, which makes the least direct gap 6.30 eV, as in HSE06. That is also its band gap.", "The transition across r²SCAN+U's least direct gap is forbidden or nearly so: its Kane energy 2|p|²/m is under 0.01 eV. The first transition at that point whose mean Kane energy is 1 eV or more lies 2.76 eV higher.", "Direct absorption that is under 1 per μm, but can still matter in a thick piece, begins at the least direct gap of 6.30 eV.", "Some polarisation reaches 1 per μm at 6.67 eV, and at 6.82 eV all of them do, a spread of 0.15 eV. By axis, it is first reached at 6.67 eV across c and 6.82 eV along c.", "Up to 13 eV, the mean ε₂, smoothed by 0.1 eV, has peaks of 1.7 at 7.4 eV, 1.2 at 10.4 eV and 1.2 at 11.6 eV."]}, "run_times": {"this_property": ["HSE06 single point with band energies (30 atoms, 25 k-points, bands at 4 k-points, spin-polarised): 53 s on 16 vCPUs (AMD EPYC).", "r²SCAN+U single point with independent-particle optics (30 atoms, 100 k-points, 50-point k-mesh for the optics, 244 bands, k·p interpolation between the k-points, spin-polarised): 89 s on 16 vCPUs (Intel Xeon).", "r²SCAN+U single point with independent-particle optics (30 atoms, 100 k-points, 1 k-point for the optics, 75 empty bands, spin-polarised): 72 s on 16 vCPUs (Intel Xeon).", "Together these used 57 vCPU-minutes."]}}